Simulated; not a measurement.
{"formula": "La4PdCu3", "space_group": "Pmm2", "property": "magnetic ground state among collinear orders", "method": {"name": "r²SCAN", "program": "dft", "known_error": "On metals with no moment on V to Ni or in an f shell in our tests, it told rightly whether a magnet has a net moment or is an antiferromagnet in 4 of 7, gave moments to 7 of 18 that have no magnetic order, and made weak magnets' moments several times too large. Its competing phases and elements may have used any of our builds. Put on one zero, their energies agreed within 0.13 meV per atom in nine of ten, but about one magnetic run in fifty ended in another state."}, "notes": ["The moments are spins alone, and a site's is that within a sphere whose radius is about 0.4 of its atom's shortest bond.", "A label such as La2 counts that element's sites, in the structure's order."], "caution": "Some of these results are doubtful; see the notes after them.", "values": {"magnetic_order": "ferromagnetic", "kind_of_order_is_decided_in_this_method": false, "net_moment_μB_per_formula_unit": 0.27, "magnetisation_T": 0.016, "site_moments_μB": {"La2": 0.06, "La3": 0.06}, "spin_polarisation_at_fermi_level_percent": -1, "list_of_orders": [{"order": "parallel spins", "energy_meV_per_magnetic_atom": 0}, {"order": "no moments", "energy_meV_per_magnetic_atom": 3.5}]}, "structure": {"cell": {"a": 3.984, "b": 4.619, "c": 10.99}, "sites": [["La", "1a", 0, 0, 0], ["La", "1b", 0, 0.5, 0.2762], ["La", "1c", 0.5, 0, 0.5], ["La", "1d", 0.5, 0.5, 0.7748], ["Pd", "1a", 0, 0, 0.7116], ["Cu", "1b", 0, 0.5, 0.5676], ["Cu", "1c", 0.5, 0, 0.2], ["Cu", "1d", 0.5, 0.5, 0.072]], "relaxed_in": "r²SCAN", "starting_structure": "a calculated one from the Alexandria database"}, "ground_state": {"method": "r²SCAN", "program": "dft", "energy_above_hull_meV_per_atom": 16}, "notes_on_the_results": {"notes": ["By their coarse meshes of k-points, the list's energies can be several meV off.", "The polarisation is averaged over about 0.1 eV, and is negative since it favours the minority spin.", "The magnetic order is undecided, since a rougher run with opposed spins, which are slight within the atomic spheres, ended near or below parallel spins and wasn't followed up. The values are for the lowest of the other states. DFT often gives a metal weak moments that the real one lacks, so this one's may not be real.", "No state is clearly lower than this one, of those found from seven collinear starts. The list's distances and energies, per magnetic atom, are from rougher runs with fewer k-points, on the structure relaxed from parallel spins. With the full k-points, and relaxed only where that promised a gain, the best other state lies 4.1 meV per magnetic atom higher. One rougher run, whose opposed spins are slight within the atomic spheres, ended 1.7 meV per magnetic atom above parallel spins, and isn't counted among the other states. So parallel spins may lead by less or not at all. The atoms that count as magnetic here are half of the La."]}}